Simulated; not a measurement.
{"film": "amorphous In–Zn oxide (In:Zn = 1:3)", "defect": "two H in an oxygen vacancy", "method": "Plane-wave PAW DFT in VASP 6.6.1, with the potentials In_d, Ga_d_GW, Zn, O and H, at 450 eV, in a periodic amorphous cell of about 72 metal atoms, made self-consistent at the one k-point (¼, ¼, ¼). Each run begins with a rough one in PBEsol, which in a charged cell gives a BRMIX warning, as it starts from neutral atoms. Every run is a single point at a structure that r²SCAN relaxed in our DFT code, in a cell that a learned potential had quenched. A defect's structure is a minimum from a search about one site. It needn't be the lowest there, nor its charge the stable one. The cell has one defect for about 100 O, and a uniform background cancels any charge. Its O are matched to the perfect film's by the least movement, which also names any vacant site, and a distance from the defect is from the nearest of that site and its H. r²SCAN and LAK are meta-GGAs, and HSE06 is a screened hybrid. A quadrupole coupling, as NMR sees it, is C_Q = eQV_zz/h, where V_zz is the largest principal value in size of the electric field gradient at the nucleus, with the atoms at rest and no spin. η is that tensor's asymmetry, from 0 to 1, and near 1 the sign of C_Q means little. Q is 2.85783 for ²H, −25.58 for ¹⁷O, 772 for ¹¹⁵In, 107 for ⁷¹Ga and 122 for ⁶⁷Zn, in mb (Pyykkö, Mol. Phys. 116, 1328, 2018), the last good to 8%. The cores are frozen, so their polarisation is left out. The atoms described are any H, any hydroxyl's O, the nearest metal to any H on metal and, where electrons are trapped, the nearby metal or pair of metals whose spheres gain most s electrons in r²SCAN. Beside an H, those must also match the metals that hold the electrons in our DFT code. If that leaves no O or no metal, the most changed one is added, which is that within 4 Å whose 1s level the defect moves most, up or down. In, Ga and Zn count as bonded to O within 2.65, 2.35 and 2.5 Å, and to H within 2.45, 2.2 and 2.25, and H to O within 1.3.", "film's_making": "The film is modelled by 7 cubic, periodic and stoichiometric cells of 153 atoms, with no surface and no hydrogen of their own. A learned potential cooled each from a melt, at 30 K/ps from 1,900 to 700 K, at no pressure. Most compositions were cooled more slowly, but those like this one then tend to crystallise. 3 more of this film's cells were dropped for beginning to crystallise. r²SCAN relaxed the cells to zero pressure, though a cube keeps a shear stress of about 1 GPa, and aged them: it put a vacancy (neutral, and +2) or a proton at each O, or a hydride beside each metal atom, relaxed, undid that and relaxed again, and kept any form that was over 0.04 eV lower with no O–O or metal–metal bond. A wider search can still find lower ones. A sputtered or ALD film isn't made so, and its structure may differ.", "known_errors": "Against PySCF's r²SCAN with all electrons in 11 small molecules, the gradients at In, Ga and Zn were on average 10 to 12% too small with the usual potentials, and 2 to 4% with semicore ones, which free the next s and p shells. With either they were about 4% too small at O, and 3% too large at H. In four cells of amorphous InGaZnO₄, semicore potentials raised In's by 10%, Ga's by 9% and Zn's by 4%. No value here is corrected for that. In five defects' cells with the usual potentials, a cutoff of 600 eV or four k-points moved an element's in r²SCAN by under 1% on average. No larger cell was tried, and no second code has repeated a film.", "lab_check": "Against seven measured couplings of Zn, Ga and O in crystalline oxides and hydroxides, r²SCAN's median miss was 20%, which misses our bar of 15%, LAK's 20% and HSE06's 18%. r²SCAN's were 20 to 26% too small at three Ga, 43% at the one Zn, and up to 17% too large at three O. With semicore potentials, which we tried afterwards, its median miss was 18%. We found none at In or H, or in a film.", "series": "Quadrupole couplings: pairs of H in oxygen vacancies in amorphous In–Zn oxide (In:Zn = 1:3)", "cell": {"name": "cell 6, site 104", "atoms_with_no_defect": "In18 Zn54 O81", "side_Å": 12.46, "film's_density_g/cm³": 6.03}, "charge": "+2", "hydrogen_is": "one H on metal and a hydroxyl", "metals_about_the_vacant_site_in_the_perfect_film": "Zn4", "atoms_within_4_Å_of_the_defect_or_described_below,_by_their_numbers_in_this_cell,_xyz_in_Å": "the vacant site: 0.07 0.49 0.10; H 152: 0.00 0.00 0.00; H 153: 0.73 -2.19 -2.46; O 119: 0.96 -2.52 -1.55; Zn 62: -0.72 -0.52 1.53; Zn 33: 1.46 -0.82 -0.65; O 143: 0.17 -1.22 -3.94; Zn 44: -1.28 0.66 -1.26; Zn 52: 2.08 -4.17 -1.53; Zn 38: -1.15 -2.85 -0.83; Zn 29: 0.25 -2.87 -5.04; O 139: -1.84 -1.19 -1.70; O 102: 2.15 0.48 -1.79; Zn 18: 0.92 0.53 -3.40; O 105: 0.83 -0.56 2.76; O 101: -2.63 1.60 -0.28; O 84: -1.23 -2.43 1.14; O 106: 2.18 2.52 0.74; O 87: 1.04 -4.50 -4.42; O 80: -2.06 0.59 2.40; In 16: -1.91 -1.22 -3.87; O 100: -0.55 1.74 -2.76; Zn 49: 0.50 3.58 0.76; O 128: 2.76 -1.44 0.67; O 129: -1.15 -4.66 -1.50; Zn 35: 0.01 -5.34 -2.92; O 116: 0.07 2.80 2.51; Zn 48: 1.63 -2.14 2.05; Zn 71: 2.64 2.32 -1.13; In 10: 1.69 1.52 2.92; Zn 41: -3.57 0.59 1.09; O 132: -1.91 -2.95 -5.22; O 125: -0.56 4.27 -0.64; O 76: 1.25 -5.94 -1.44", "about_this_form": ["The perfect film here is a lower form of the cell, to which the search for this defect led."], "nuclei": [{"nucleus": "²H of atom 152", "is": "an H on metal", "neighbours_(and_how_many_O_each_metal_has)": "Zn at 1.76 Å (3 O), Zn at 1.80 Å (3 O), Zn at 1.91 Å (3 O); nearest O at 2.77 and 2.84 Å", "C_Q_MHz": {"r²SCAN": -0.037, "LAK": -0.038, "HSE06": -0.04}, "η": {"r²SCAN": 0.56, "LAK": 0.56, "HSE06": 0.55}}, {"nucleus": "²H of atom 153", "is": "a hydroxyl's H", "neighbours_(and_how_many_O_each_metal_has)": "nearest O at 0.993 and 1.86 Å; its O has Zn at 1.99 Å (4 O), Zn at 1.99 Å (3 O), Zn at 2.25 Å (4 O)", "C_Q_MHz": {"r²SCAN": 0.216, "LAK": 0.214, "HSE06": 0.216}, "η": {"r²SCAN": 0.04, "LAK": 0.04, "HSE06": 0.04}}, {"nucleus": "¹⁷O of atom 119", "is": "a hydroxyl's O", "neighbours_(and_how_many_O_each_metal_has)": "Zn at 1.99 Å (4 O), Zn at 1.99 Å (3 O), Zn at 2.25 Å (4 O); H at 0.993 Å", "from_the_defect_Å": 0.99, "in_the_perfect_film": "Zn at 1.91 Å (4 O), Zn at 1.92 Å (4 O), Zn at 1.96 Å (4 O), Zn at 2.33 Å (4 O)", "moved_from_there_Å": 0.98, "in_the_perfect_film_in_r²SCAN": {"C_Q_MHz": -2.9, "η": 0.55}, "C_Q_MHz": {"r²SCAN": -4.48, "LAK": -4.76, "HSE06": -4.56}, "η": {"r²SCAN": 0.92, "LAK": 0.81, "HSE06": 0.92}}, {"nucleus": "⁶⁷Zn of atom 62", "is": "the nearest metal to an H on metal", "neighbours": "O at 1.95, 1.98 and 2.02 Å; H at 1.76 Å; nearest metal Zn at 2.90 Å", "from_the_defect_Å": 1.76, "in_the_perfect_film": "O at 1.95, 1.97, 2.00 and 2.05 Å; nearest metal Zn at 2.81 Å", "moved_from_there_Å": 0.13, "in_the_perfect_film_in_r²SCAN": {"C_Q_MHz": 7.9, "η": 0.48}, "C_Q_MHz": {"r²SCAN": 12.2, "LAK": 12.2, "HSE06": 12.5}, "η": {"r²SCAN": 0.65, "LAK": 0.68, "HSE06": 0.69}}], "other_atoms_within_4_Å": {"columns": "the atom (and its neighbours), its distance from the defect in Å, C_Q in MHz in the perfect film in r²SCAN, the same here in r²SCAN, LAK and HSE06, and η here in r²SCAN", "rows": ["Zn 33 (3 O and 1 H, was 4 O) 1.80 -26.7 -18.8 -18.9 -19.6 0.62", "O 143 (InZn2) 1.86 5.27 4.27 3.96 4.46 0.43", "Zn 44 (3 O and 1 H, was 4 O) 1.91 -3.9 26.5 26.9 27.0 0.23", "Zn 52 (4 O) 2.56 29.9 13.6 13.8 13.9 0.42", "Zn 38 (4 O) 2.57 18.5 25.3 26.2 26.1 0.83", "Zn 29 (4 O) 2.71 -25.9 -18.9 -19.2 -19.7 0.91", "O 139 (InZn3) 2.77 -1.43 -2.07 -1.99 -2.05 0.62", "O 102 (Zn4) 2.81 -2.90 -2.67 -2.44 -2.80 0.49", "Zn 18 (4 O) 2.89 16.0 15.6 16.0 15.8 0.67", "O 105 (InZn3) 2.93 2.23 2.20 2.09 2.29 0.93", "O 101 (InZn3) 2.94 2.51 3.08 2.93 3.19 0.30", "O 84 (Zn4) 2.95 -2.03 1.94 1.86 2.01 0.67", "O 106 (In2Zn2, was InZn3) 2.99 -2.07 -1.25 -1.18 -1.28 0.92", "O 87 (InZn3) 3.05 1.53 2.53 2.35 2.60 0.71", "O 80 (InZn3) 3.14 -3.41 -2.94 -2.84 -3.10 0.67", "In 16 (5 O) 3.15 -254 -227 -224 -242 0.46", "O 100 (Zn4) 3.18 -2.22 -2.71 -2.60 -2.82 0.56", "Zn 49 (4 O) 3.19 13.6 -25.0 -25.3 -26.3 0.65", "O 128 (Zn4) 3.19 2.24 -1.27 -1.18 -1.34 0.29", "O 129 (Zn4, was Zn3) 3.25 4.00 -2.02 -1.94 -2.09 0.67", "Zn 35 (4 O) 3.27 -21.3 12.5 12.9 13.0 0.97", "O 116 (In3Zn) 3.33 2.56 1.96 -1.77 2.07 0.92", "Zn 48 (3 O, was 4 O) 3.38 34.5 54.0 55.0 54.8 0.33", "Zn 71 (4 O) 3.38 -14.8 -14.8 -15.1 -15.3 0.66", "In 10 (6 O, was 5 O) 3.42 -217 -221 -220 -233 0.80", "Zn 41 (4 O) 3.77 -11.1 -10.1 -10.3 -10.5 0.98", "O 132 (In2Zn2) 3.89 4.21 4.22 3.94 4.41 0.23", "O 125 (InZn3) 3.90 -1.95 -1.73 -1.66 -1.79 0.37", "O 76 (InZn3) 3.91 2.58 2.76 2.69 2.86 0.52"]}, "run_times": ["r²SCAN ground state, with core levels and field gradients, in VASP, 2 runs (153 to 154 atoms): 633 to 655 s each on 16 vCPUs (AMD EPYC, Intel Xeon).", "LAK ground state, with core levels and field gradients, in VASP (154 atoms): 584 s on 16 vCPUs (Intel Xeon).", "HSE06 ground state, with core levels and field gradients, in VASP (154 atoms): 2,649 s on 16 vCPUs (AMD EPYC)."]}